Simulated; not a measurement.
{"material": "AlN with Mg on 12.5% of the cation sites and Ge on 12.5% of the cation sites, stress-free", "series": ["AlN with 6 Mg on cation sites and 6 X on cation sites, in a cell of 48 formula units, stress-free: the element X changes", "AlN with 6 X on cation sites and 6 Ge on cation sites, in a cell of 48 formula units, stress-free: the element X changes", "AlN with n Mg on cation sites and n Ge on cation sites, in a cell of 48 formula units, stress-free: the number n changes"], "method": "Plane-wave PAW DFT in our DFT code, with static nuclei, in a neutral periodic cell of 48 formula units, Al36Mg6Ge6N48. Structures were searched with the learned potential PET-MAD, which also proposed the steps, and relaxed on r²SCAN+rVV10's forces at the k-point (¼, ¼, ¼). Values in r²SCAN, PBEsol and LDA are each relaxed again in that functional, on its own lattice, and HSE06's are single points on the r²SCAN+rVV10 structures. Energies, gaps and charges are taken on four k-points that include Γ, after a search for lower electronic states, which also tries spin in the main method, and in the others if the gap is narrow. A gap is between the last filled and the first empty level there, a defect's included. The smooth cutoff is centred at 570 eV, or 510 eV in HSE06. The cell's size and c/a are free, and it keeps its hexagonal shape. The cations are in one fixed quasi-random arrangement. Coordinations are Hoppe's effective ones, with their weighted bond lengths. The dopants' and vacancies' sites aren't searched again in the reversed state, so it can differ in energy. Uniform reversal is a climbing elastic band on which the columns of atoms along c are held in step. The atoms are otherwise free. A barrier is its top over the starting state. That top wasn't tested for a second unstable direction, so a lower way may lie beside it. The polarisation is half the charge that a reversal moves along c, by Berry phases. Those phases, and the images' and the reversed state's energies, are at (¼, ¼, ¼). The steepest slope is the field along c at which the band's own path would run downhill throughout. Nothing is relaxed in a field, so it only estimates the intrinsic coercive field. Real films switch by nuclei and moving walls, at lower fields. The free path holds no atoms, and its barrier depends on the cell's size. It was searched with PET-MAD, on which its way between the saddles rests. The other methods have only the saddle that is highest in the main one.", "known_errors": ["The checks against measurements give mean differences, for r²SCAN+rVV10 unless another method is named. Our marks were set beforehand. A value's is in brackets, and changes between compositions or stresses have to be within 50% of their size, with 80% going the right way.", "The polarisation, against the remanent one of AlScN, AlBN, AlYN, AlGdN, GaScN and ZnMgO films: 7% off on 15 values (mark 10%); the changes are 37% off; 6 of 6 go the right way. This met our marks.", "The steepest slope of a uniform reversal's energy against its polarisation, in stress-free cells, against alloy films' coercive fields: 4.0 times as large on 9 values (mark 50%). This missed our marks. In clamped AlScN it's 6 times. Films switch by nuclei and moving walls.", "That slope's relative changes, against those of coercive fields: the changes are 39% off; 12 of 14 go the right way. This met our marks.", "Barriers have no measured values. Other dopants weren't checked, nor the effects of vacancies.", "VASP's r²SCAN+rVV10 differs by 1% on 6 barriers (of 228 meV per formula unit on average).", "In undoped crystals, on 24 barriers (of 409 meV per formula unit on average), the differences from the RPA are 3% for r²SCAN+rVV10, 4% for r²SCAN, 8% for PBEsol, 4% for LDA and 2% for HSE06.", "The free path is searched twice, the second time harder, and the lower sound one is kept. ", "Our DFT code warns that the Berry phases' mesh is coarse, but 2×2×4 k-points changed 7 polarisations by 0.2% at most.", "Another quasi-random arrangement of the dopants changed 12 uniform barriers by 4% on average, and 19 meV per formula unit at most."], "starting_state": {"r²SCAN+rVV10": {"a_A": 3.137, "c_A": 5.026, "c_over_a": 1.602, "mean_u": 0.3815, "least_and_most_buckling_of_a_column_A": [0.45, 0.67], "volume_per_cation_site_A3": 21.42, "by_element": {"Al": {"coordination": 3.9, "bond_A": 1.888, "bader_charge_e": 2.5}, "Ge": {"coordination": 3.9, "bond_A": 1.875, "bader_charge_e": 2.06}, "Mg": {"coordination": 3.9, "bond_A": 2.033, "bader_charge_e": 1.69}, "N": {"coordination": 3.9, "bond_A": 1.898, "bader_charge_e": -2.34}}}, "gap_eV": {"r²SCAN+rVV10": 2.84, "HSE06": 3.71}}, "uniform_reversal": {"by the layered hexagonal structure": {"motion": "Each buckled layer flattens, and buckles the other way.", "barrier_meV_per_formula_unit": {"r²SCAN+rVV10": 234.9, "r²SCAN": 244.9, "PBEsol": 203.2, "LDA": 201.6, "HSE06": 234.9}, "polarisation_uC_per_cm2": {"r²SCAN+rVV10": 133.1, "r²SCAN": 132.8, "PBEsol": 132.1, "LDA": 134.3}, "steepest_slope_as_a_field_there_and_back_MV_per_cm": {"r²SCAN+rVV10": [31.5, 31.0], "r²SCAN": [32.8, 32.2], "PBEsol": [27.4, 27.3], "LDA": [28.1, 27.7]}, "reversed_state's_energy_meV_per_formula_unit": {"r²SCAN+rVV10": -3.4, "r²SCAN": -3.3, "PBEsol": -3.3, "LDA": -3.5}, "r²SCAN+rVV10": {"anions'_mean_travel_against_the_cations_A": 1.19, "effective_charge_of_an_anion_over_that_travel_e": -2.99, "images": {"charge_switched_uC_per_cm2": [0.0, 7.9, 18.7, 34.3, 56.7, 81.1, 106.4, 159.9, 198.1, 226.3, 245.6, 258.3, 266.3], "energy_meV_per_formula_unit": [0.0, 18.2, 62.8, 125.0, 189.1, 224.9, 235.2, 232.8, 204.6, 138.5, 66.2, 14.7, -3.4], "largest_force_left_eV_per_A": 0.06}}, "top": {"r²SCAN+rVV10": {"a_A": 3.305, "c_A": 4.265, "c_over_a": 1.29, "mean_u": 0.4777, "least_and_most_buckling_of_a_column_A": [0.07, 0.11], "volume_per_cation_site_A3": 20.18, "by_element": {"Al": {"coordination": 4.3, "bond_A": 1.935, "bader_charge_e": 2.52}, "Ge": {"coordination": 4.4, "bond_A": 1.917, "bader_charge_e": 2.14}, "Mg": {"coordination": 4.7, "bond_A": 2.064, "bader_charge_e": 1.71}, "N": {"coordination": 4.3, "bond_A": 1.944, "bader_charge_e": -2.37}}}, "gap_eV": {"r²SCAN+rVV10": 2.6, "HSE06": 3.44}}}}, "lowest_free_path_found": {"search": "PET-MAD relaxed 10 paths, towards 1 reversed state. The one that was kept, by its r²SCAN+rVV10 top, began as the route by the layered hexagonal structure, taken by single columns. It has 19 high summits in PET-MAD, of which r²SCAN+rVV10 refined 1.", "barrier_meV_per_formula_unit": {"r²SCAN+rVV10": 81.4, "r²SCAN": 77.8, "PBEsol": 78.5, "LDA": 82.0, "HSE06": 77.5}, "r²SCAN+rVV10": {"barrier_eV_per_cell": 3.91, "barrier_over_the_lowest_uniform_one": 0.35, "columns_at_the_top": {"under a fifth of the way": 14, "on their way": 1, "over four fifths of the way": 9}}, "top": {"r²SCAN+rVV10": {"a_A": 3.146, "c_A": 5.095, "c_over_a": 1.619, "mean_u": 0.4769, "least_and_most_buckling_of_a_column_A": [-0.68, 0.68], "volume_per_cation_site_A3": 21.84, "by_element": {"Al": {"coordination": 3.9, "bond_A": 1.885, "bader_charge_e": 2.5}, "Ge": {"coordination": 3.9, "bond_A": 1.876, "bader_charge_e": 2.07}, "Mg": {"coordination": 3.9, "bond_A": 2.032, "bader_charge_e": 1.7}, "N": {"coordination": 3.8, "bond_A": 1.895, "bader_charge_e": -2.35}}}, "gap_eV": {"r²SCAN+rVV10": 2.82, "HSE06": 3.67}}}, "changes": {"from": "AlN, stress-free", "the barrier to uniform reversal by the layered hexagonal structure, in meV per formula unit": {"r²SCAN+rVV10": 8.7, "r²SCAN": 10.1, "PBEsol": 8.7, "LDA": 7.5, "HSE06": 11.3, "methods_agree_on_the_sign": "yes"}, "the barrier on the lowest free path found, in meV per formula unit": {"r²SCAN+rVV10": -13.6, "r²SCAN": -13.6, "PBEsol": -14.0, "LDA": -14.0, "HSE06": -14.5, "methods_agree_on_the_sign": "yes"}, "the polarisation that reverses by the layered hexagonal structure, in μC/cm²": {"r²SCAN+rVV10": -1.9, "r²SCAN": -1.9, "PBEsol": -1.7, "LDA": -1.7, "methods_agree_on_the_sign": "yes"}}, "r²SCAN+rVV10_structure_at_the_top_by_the_layered_hexagonal_structure": {"cell_A": [[9.916, 0.0, 0.0], [0.0, 11.45, 0.0], [0.0, 0.0, 8.53]], "fractional_positions": {"Al": "0.9996 0.9979 0.9784; 0.1656 0.2503 0.9733; 0.0023 0.1666 0.2252; 0.1655 0.4143 0.2178; 0.9985 0.9990 0.4739; 0.1668 0.2500 0.4791; 0.9990 0.1656 0.7266; 0.1584 0.4136 0.7335; 0.9990 0.5001 0.9718; 0.9981 0.6653 0.2300; 0.1696 0.9201 0.2328; 0.9999 0.5009 0.4803; 0.1605 0.7507 0.4859; 0.9948 0.6662 0.7223; 0.1661 0.9191 0.7195; 0.3337 0.1678 0.2289; 0.4981 0.4162 0.2222; 0.4988 0.2503 0.4878; 0.3295 0.4987 0.9605; 0.5026 0.7488 0.9635; 0.5007 0.9198 0.2166; 0.5066 0.7514 0.4879; 0.5024 0.9175 0.7371; 0.8345 0.2500 0.9704; 0.6640 0.1684 0.2277; 0.6669 0.9977 0.4725; 0.8334 0.2465 0.4810; 0.6688 0.1641 0.7244; 0.8359 0.4144 0.7262; 0.6697 0.4987 0.9620; 0.8352 0.7530 0.9726; 0.8325 0.9213 0.2228; 0.6679 0.5010 0.4898; 0.8337 0.7541 0.4792; 0.6735 0.6686 0.7304; 0.8341 0.9198 0.7301", "Ge": "0.1627 0.7510 0.9652; 0.4994 0.2536 0.9641; 0.3328 0.6621 0.2239; 0.3307 0.4980 0.4936; 0.8345 0.4148 0.2266; 0.6690 0.6641 0.2232", "Mg": "0.3338 0.9992 0.9742; 0.3382 0.9986 0.4762; 0.3312 0.1623 0.7230; 0.5022 0.4177 0.7274; 0.3322 0.6716 0.7263; 0.6686 0.0016 0.9783", "N": "0.0005 0.0012 0.2160; 0.1626 0.2525 0.2130; 0.9988 0.1673 0.4618; 0.1666 0.4213 0.4586; 0.9993 0.0024 0.7135; 0.1528 0.2554 0.7158; 0.9986 0.1650 0.9676; 0.1622 0.4190 0.9695; 0.9956 0.4991 0.2148; 0.1678 0.7446 0.2117; 0.9972 0.6646 0.4631; 0.1546 0.9087 0.4625; 0.9974 0.5008 0.7151; 0.1524 0.7521 0.7172; 0.9996 0.6646 0.9673; 0.1554 0.9082 0.9668; 0.3324 0.0009 0.2168; 0.5029 0.2543 0.2111; 0.3333 0.1812 0.4566; 0.4982 0.4239 0.4569; 0.3343 0.9856 0.7166; 0.5113 0.2470 0.7172; 0.3349 0.1809 0.9742; 0.5004 0.4224 0.9735; 0.3306 0.5002 0.2097; 0.5008 0.7381 0.2101; 0.3325 0.6635 0.4581; 0.5132 0.9062 0.4531; 0.3193 0.4952 0.7194; 0.5137 0.7494 0.7190; 0.3286 0.6665 0.9726; 0.5045 0.9049 0.9750; 0.6702 0.0048 0.2233; 0.8342 0.2541 0.2132; 0.6671 0.1703 0.4634; 0.8335 0.4161 0.4638; 0.6694 0.0003 0.7068; 0.8347 0.2506 0.7160; 0.6662 0.1793 0.9658; 0.8358 0.4169 0.9662; 0.6716 0.4986 0.2112; 0.8315 0.7481 0.2141; 0.6704 0.6639 0.4596; 0.8353 0.9154 0.4621; 0.6800 0.5059 0.7178; 0.8341 0.7511 0.7156; 0.6717 0.6635 0.9711; 0.8430 0.9118 0.9669"}}, "run_times": ["one route's r²SCAN+rVV10 relaxations and elastic bands in our DFT code, with starts and steps from PET-MAD (96 atoms): 798 s on 8 vCPUs (AMD EPYC 9755).", "a search for paths with PET-MAD, and its r²SCAN+rVV10 saddles in our DFT code, 2 runs (96 atoms): 1,959 to 4,788 s each on 16 vCPUs (Intel Xeon 6975P-C).", "r²SCAN+rVV10 single points in our DFT code, with a search for lower electronic states and Bader charges (96 atoms): 406 s on 8 vCPUs (AMD EPYC 9755).", "the phases, bands and saddle relaxed again in r²SCAN, in our DFT code, with steps from PET-MAD (96 atoms): 587 s on 8 vCPUs (AMD EPYC 9755).", "r²SCAN single points in our DFT code, with a search for lower electronic states (96 atoms): 122 s on 8 vCPUs (AMD EPYC 9755).", "the phases, bands and saddle relaxed again in PBEsol, in our DFT code, with steps from PET-MAD (96 atoms): 388 s on 8 vCPUs (AMD EPYC 9755).", "PBEsol single points in our DFT code, with a search for lower electronic states (96 atoms): 58 s on 8 vCPUs (AMD EPYC 9755).", "the phases, bands and saddle relaxed again in LDA, in our DFT code, with steps from PET-MAD (96 atoms): 366 s on 8 vCPUs (AMD EPYC 9755).", "LDA single points in our DFT code, with a search for lower electronic states (96 atoms): 62 s on 8 vCPUs (AMD EPYC 9755).", "HSE06 single points in our DFT code, with a search for lower electronic states (96 atoms): 32 s on one H100.", "r²SCAN+rVV10 single points in our DFT code, with a search for lower electronic states and Berry phases (96 atoms): 186 s on 8 vCPUs (AMD EPYC 9755).", "r²SCAN single points in our DFT code, with a search for lower electronic states and Berry phases (96 atoms): 144 s on 8 vCPUs (AMD EPYC 9755).", "PBEsol single points in our DFT code, with a search for lower electronic states and Berry phases (96 atoms): 98 s on 8 vCPUs (AMD EPYC 9755).", "LDA single points in our DFT code, with a search for lower electronic states and Berry phases (96 atoms): 87 s on 8 vCPUs (AMD EPYC 9755)."]}